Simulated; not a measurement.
{"property": "adsorption energy", "adsorbate": "Cl", "adsorbate_name": "chlorine atom", "adsorbate_formula": "Cl", "surface": "a free monolayer of WS₂", "series": ["Adsorption of single atoms on a free monolayer of WS₂, changing the element", "Adsorption of Cl on layered materials, changing the material"], "definition": "The energy of the slab with one adsorbate, less those of the relaxed clean slab and the free adsorbate, so that a negative one means binding. It has no zero-point, thermal or spin–orbit term.", "method": "Plane-wave PAW DFT, with a dipole correction and Gaussian smearing of 0.01 eV, extrapolated to none. r²SCAN+rVV10 relaxed the slabs at a cutoff of 570 eV with a shifted 2×2 mesh. rev-vdW-DF2, RPBE-D3, HSE06-D3 and ωB97M-V are self-consistent single points on those structures, at 510 eV (570 for ωB97M-V). D3 is the dftd3 library's, with zero damping for RPBE and Becke–Johnson damping for HSE06. The free adsorbate is in a box, at Γ. The DFT code's cutoffs are the middle of a smooth edge, and its single points have its search for lower electronic states. Its runs with the adsorbate are spin-polarised, with the total moment held.", "slab": "The sheet has the bulk crystal's lattice, and one atom is held so that it can't drift. Its cell has 32 S and 16 W, and one adsorbate on one side, which is 0.72 per nm².", "search": "The learned potential PET-MAD with D3 proposed poses from 64 starts and 8 further moves. DFT took a few steps in 3 trials, and went on to relax 2. The search didn't look for reactions with the surface or for sites beneath it, which may lie lower. Starts were put in contact, so a barrier may lie between the gas and a structure here.", "known_errors": "Against 9 measured energies of hydrocarbons, N₂ and CO on graphite or graphene, r²SCAN+rVV10 passed our check. It missed them by 0.01 eV on average (3% of their mean), and changes between like cases by 0.02 eV (7%). The other methods' errors in the energies were 6% in rev-vdW-DF2 and 6% in RPBE-D3. None of those adsorbates had Cl, so this case counts as unchecked. In 76 adsorptions of molecules on silicon and, less often, its oxide and nitride, mostly weak ones, the mean differences from our values corrected to CCSD(T) were 8% (0.05 eV) for r²SCAN+rVV10, 10% for rev-vdW-DF2, 12% for ωB97M-V, 15% for RPBE-D3 and 17% for HSE06-D3. In 70 random cases, two searches that were at least as thorough as this one differed by over 0.05 eV in five (by up to 1.2 eV, or about 50%), and in a sixth only one of them found a minimum with the molecule whole. So a lower structure is missed in a few per cent or more. In 25 cases, 1.3 to 2 times the area moved the energy by 0.02 eV on average (1%), and 0.19 at most. In 27 cases on nine crystalline faces, a slab half as thick again moved it by 0.01 eV on average (1%) and 0.08 at most, but on rutile TiO₂(110) the thickness moved it by up to 0.3 eV (12%).", "adsorption_energy_eV": {"r²SCAN+rVV10": -0.81, "rev-vdW-DF2": -0.94, "RPBE-D3": -0.84, "HSE06-D3": -0.78, "ωB97M-V": -0.44}, "the_same_from_half_of_Cl2_eV": {"r²SCAN+rVV10": 0.5, "rev-vdW-DF2": 0.47, "RPBE-D3": 0.46, "HSE06-D3": 0.54, "ωB97M-V": 0.81}, "in_r²SCAN+rVV10": {"geometry": {"about": "A bond here is a distance within 0.4 Å of the sum of two covalent radii, or 0.3 Å with H.", "binding": "It is bonded to 1 S of the surface.", "bonds_to_the_surface": {"adsorbate Cl to surface S (which had bonds to 3 W)": {"ang": [2.46], "bond_index_ICOBI": [0.38]}}, "height_of_its_lowest_Cl_over_the_outermost_S_ang": 2.41, "largest_move_in_the_slab_but_for_H_ang": {"S": 0.04}, "shortest_distance_to_its_periodic_images_ang": 12.68}, "parts_of_the_energy_eV": {"straining_the_slab": 0.02, "joining_the_two_in_those_shapes": -0.83}, "rVV10's_term_within_the_whole_eV": -0.12, "bader_charges_e": {"net_on_the_adsorbate's_atoms": -0.32, "at_its_closest_bonds_before_and_after": {"surface S (which had bonds to 3 W)": [-0.73, -0.58]}}, "shift_of_the_vacuum_level_on_adsorption_eV": 0.49, "moments_muB": {"free_adsorbate": 1.0, "clean_slab": 0.0, "slab_with_the_adsorbate": 1.0, "of_which_on_the_adsorbate_by_hirshfeld": 0.52, "largest_on_an_atom_of_the_slab": {"S": 0.21}}, "vibrations": {"about": "Harmonic and unscaled. The slab is fixed but for atoms bonded to the adsorbate (unless 6.5 or more times as heavy as their partner), so some modes are partly the slab's. The zero-point change is with all of it fixed. The adsorbed list has only modes with over 12% of their kinetic energy on the adsorbate. Modes against the surface are rough, and those under 100 cm⁻¹ aren't listed.", "rougher_modes_mostly_of_the_slab's_atom_that_also_stretch_the_bond": [{"per_cm": 400, "largest_share_of_one_S–Cl_bond's_stretching": 0.69, "share_of_kinetic_energy_on_the_adsorbate": 0.03}], "change_of_zero_point_energy_on_adsorption_eV": 0.01}, "structure": {"about": "In Å, from the slab's nearest atom, with z along the outward normal.", "cell_ang": [[12.682, 0.0, 0.0], [-6.341, 10.983, 0.0], [0.0, 0.0, 20.0]], "adsorbate": ["Cl -0.03 -0.01 2.46"], "nearest_atoms_of_the_slab": ["S 0.00 0.00 0.00", "S -3.17 0.00 0.05", "S -1.59 -2.75 0.05", "S -1.58 2.75 0.05", "S 1.59 -2.75 0.05", "S 1.59 2.75 0.05", "S 3.17 0.00 0.05", "W -1.59 0.92 -1.51", "W 0.00 -1.84 -1.51", "W 1.59 0.92 -1.51"]}}, "orbital_levels_from_the_vacuum_eV": {"about": "A thin slab's edges differ from a thick crystal's, and may be those of either face. An empty level within 1.2 eV of the vacuum is left out.", "r²SCAN+rVV10": {"clean_slab_over_the_whole_zone": {"highest_filled": -5.95, "lowest_empty": -3.98}, "free_adsorbate": {"highest_filled": -8.41, "lowest_empty": -7.13}, "clean_slab_on_the_mesh": {"highest_filled": -6.01, "lowest_empty": -3.9}, "with_the_adsorbate_on_the_mesh": {"highest_filled": -6.29, "lowest_empty": -5.5, "shares_of_those_on_the_adsorbate": [0.17, 0.45]}}, "HSE06": {"clean_slab_over_the_whole_zone": {"highest_filled": -6.12, "lowest_empty": -3.79}, "free_adsorbate": {"highest_filled": -9.18, "lowest_empty": -6.64}, "clean_slab_on_the_mesh": {"highest_filled": -6.19, "lowest_empty": -3.69}, "with_the_adsorbate_on_the_mesh": {"highest_filled": -6.54, "lowest_empty": -5.2, "shares_of_those_on_the_adsorbate": [0.1, 0.47]}}}, "runs_below": "They are those on the slab with its adsorbate, and any that ran out of memory. The references' had like inputs, and are left out with their warnings. The first steps were stopped after six on purpose, which the DFT code can call a failure.", "run_times": ["search for poses with the learned potential PET-MAD-S 1.6.0 and D3 (49 atoms): 105 s on 16 vCPUs (Intel Xeon).", "r²SCAN+rVV10 first steps from several poses in the DFT code (49 atoms): 564 s on 8 vCPUs (AMD EPYC).", "r²SCAN+rVV10 relaxation (49 atoms): 173 s on 8 vCPUs (AMD EPYC).", "r²SCAN+rVV10 forces at displaced structures, for vibrations, in the DFT code, 2 runs (49 atoms): 601 to 1,207 s each on 8 vCPUs (AMD EPYC, Intel Xeon).", "r²SCAN+rVV10 single point (49 atoms): 407 s on 8 vCPUs (AMD EPYC).", "rev-vdW-DF2 and RPBE single points (49 atoms): 325 s on 8 vCPUs (Intel Xeon).", "HSE06 single point (49 atoms): 22 s on one H200.", "ωB97M-V single point (49 atoms): 72 s on one H200."]}